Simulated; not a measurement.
{"formula": "C3H9IN6O", "space_group": "P-1", "property": "electric field gradients and quadrupole couplings", "method": {"name": "r²SCAN+rVV10", "program": "dft", "known_error": "In our tests on 74 crystals, 83 quadrupole couplings of various elements lay typically 10% from the measured ones, and within 25% four times in five, though small ones can be far off."}, "notes": ["The gradients are for atoms at rest. Vzz is the tensor's principal value of largest size. A coupling is the size of eQVzz/h, for the isotope's tabulated quadrupole moment Q (Stone, IAEA, INDC(NDS)-0833, 2021). A site's number counts its element's sites in the structure's order.", "Spin–orbit coupling is left out, which can move the gradients at and beside I. In our tests it moved some heavy elements' by next to nothing, and Bi's in Bi₂Se₃ by over half.", "Our tests had no ²H, and no ¹⁴N in a molecule. Where water or a CH₃, NH₃ or NH₄ group turns, a measured coupling is an average, and can be far smaller.", "The remaining notes are on the crystal's structure and ground state.", "In a crystal of molecules, the gap in r²SCAN+rVV10 was typically 35 to 45% narrower than by G₀W₀ in our tests.", "With spin–orbit coupling a gap in r²SCAN+rVV10 is usually too narrow, so it needn't be nearer the real one than the gap without."], "structure": {"cell": {"a": 6.355, "b": 6.655, "c": 11.077, "alpha": 106.44, "beta": 95.16, "gamma": 108.7}, "sites": [["C", "2i", 0.0403, 0.3305, 0.1328], ["C", "2i", 0.2021, 0.1038, 0.2057], ["C", "2i", 0.2941, 0.2072, 0.0331], ["H", "2i", 0.0266, 0.7628, 0.707], ["H", "2i", 0.1174, 0.4752, 0.917], ["H", "2i", 0.1362, 0.0158, 0.3641], ["H", "2i", 0.1832, 0.5451, 0.7801], ["H", "2i", 0.2228, 0.595, 0.5574], ["H", "2i", 0.2725, 0.8487, 0.5768], ["H", "2i", 0.3246, 0.9151, 0.2873], ["H", "2i", 0.3896, 0.2705, 0.8729], ["H", "2i", 0.5105, 0.1026, 0.9272], ["O", "2i", 0.1661, 0.7156, 0.5873], ["N", "2i", 0.0609, 0.2215, 0.2178], ["N", "2i", 0.0996, 0.5586, 0.8539], ["N", "2i", 0.1544, 0.3239, 0.0381], ["N", "2i", 0.2114, -0.0065, 0.2873], ["N", "2i", 0.3218, 0.0944, 0.1137], ["N", "2i", 0.414, 0.2014, 0.9411], ["I", "2i", 0.3995, 0.2897, 0.6314]], "relaxed_in": "r²SCAN+rVV10", "starting_structure": "a measured one from the Crystallography Open Database"}, "values": {"sites": {"C1": {"Vzz_1e21_V_per_m2": 2.55, "asymmetry": 0.74}, "C2": {"Vzz_1e21_V_per_m2": 2.51, "asymmetry": 0.74}, "C3": {"Vzz_1e21_V_per_m2": 2.87, "asymmetry": 0.17}, "H1": {"Vzz_1e21_V_per_m2": 2.31, "asymmetry": 0.27, "isotope": "2H", "quadrupole_coupling_size_MHz": 0.16, "highest_NQR_line_MHz": 0.131}, "H2": {"Vzz_1e21_V_per_m2": 2.81, "asymmetry": 0.23, "isotope": "2H", "quadrupole_coupling_size_MHz": 0.194, "highest_NQR_line_MHz": 0.157}, "H3": {"Vzz_1e21_V_per_m2": 3.55, "asymmetry": 0.2, "isotope": "2H", "quadrupole_coupling_size_MHz": 0.245, "highest_NQR_line_MHz": 0.196}, "H4": {"Vzz_1e21_V_per_m2": 3.47, "asymmetry": 0.17, "isotope": "2H", "quadrupole_coupling_size_MHz": 0.24, "highest_NQR_line_MHz": 0.19}, "H5": {"Vzz_1e21_V_per_m2": 4.08, "asymmetry": 0.12, "isotope": "2H", "quadrupole_coupling_size_MHz": 0.282, "highest_NQR_line_MHz": 0.22}, "H6": {"Vzz_1e21_V_per_m2": 3.97, "asymmetry": 0.12, "isotope": "2H", "quadrupole_coupling_size_MHz": 0.274, "highest_NQR_line_MHz": 0.214}, "H7": {"Vzz_1e21_V_per_m2": 3.41, "asymmetry": 0.17, "isotope": "2H", "quadrupole_coupling_size_MHz": 0.236, "highest_NQR_line_MHz": 0.187}, "H8": {"Vzz_1e21_V_per_m2": 3.46, "asymmetry": 0.16, "isotope": "2H", "quadrupole_coupling_size_MHz": 0.239, "highest_NQR_line_MHz": 0.189}, "H9": {"Vzz_1e21_V_per_m2": 2.89, "asymmetry": 0.22, "isotope": "2H", "quadrupole_coupling_size_MHz": 0.199, "highest_NQR_line_MHz": 0.16}, "O": {"Vzz_1e21_V_per_m2": -15.3, "asymmetry": 0.74, "isotope": "17O", "quadrupole_coupling_size_MHz": 9.44, "highest_NQR_line_MHz": 2.61}, "N1": {"Vzz_1e21_V_per_m2": -6.81, "asymmetry": 0.49, "isotope": "14N", "quadrupole_coupling_size_MHz": 3.36, "highest_NQR_line_MHz": 2.94}, "N2": {"Vzz_1e21_V_per_m2": -6.95, "asymmetry": 0.42, "isotope": "14N", "quadrupole_coupling_size_MHz": 3.43, "highest_NQR_line_MHz": 2.94}, "N3": {"Vzz_1e21_V_per_m2": 6.06, "asymmetry": 0.73, "isotope": "14N", "quadrupole_coupling_size_MHz": 3.0, "highest_NQR_line_MHz": 2.8}, "N4": {"Vzz_1e21_V_per_m2": -7.77, "asymmetry": 0.29, "isotope": "14N", "quadrupole_coupling_size_MHz": 3.84, "highest_NQR_line_MHz": 3.15}, "N5": {"Vzz_1e21_V_per_m2": 6.15, "asymmetry": 0.73, "isotope": "14N", "quadrupole_coupling_size_MHz": 3.04, "highest_NQR_line_MHz": 2.83}, "N6": {"Vzz_1e21_V_per_m2": -6.59, "asymmetry": 0.4, "isotope": "14N", "quadrupole_coupling_size_MHz": 3.26, "highest_NQR_line_MHz": 2.77}, "I": {"Vzz_1e21_V_per_m2": 6.15, "asymmetry": 0.64, "Vzz_axis": "at 37° to the line to its nearest atom, an H", "isotope": "127I", "quadrupole_coupling_size_MHz": 102, "highest_NQR_line_MHz": 28.7}}}, "ground_state": {"method": "r²SCAN+rVV10", "program": "dft", "energy_above_hull_meV_per_atom": 26, "magnetic_order": "none"}, "notes_on_the_results": {"notes": ["By Löwdin's projections, I's p orbital along the axis of Vzz holds 1.86 electrons, and the two across it 1.92 each on average. These counts move charge from anions to cations, so they compare only between sites with like neighbours, and to about 0.03 electron. In our tests an imbalance of under 0.2 electron followed the gradient poorly.", "The remaining notes are on the crystal's structure and ground state.", "Its volume ends 5% smaller than in the measured structure from which it began. The calculation leaves out thermal and zero-point expansion."]}, "run_times": {"this_property": ["r²SCAN+rVV10 single point with electric field gradients (40 atoms, 108 k-points): 12 s on 16 vCPUs (Intel Xeon).", "r²SCAN+rVV10 single point (40 atoms, 108 k-points): 21 s on 16 vCPUs (AMD EPYC).", "Together these used 8.8 vCPU-minutes."]}}